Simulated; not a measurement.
{"material": "amorphous Ta₈₀Y₁₄Al₆ oxide", "nominal_atomic_percent": {"Al": 1.82, "O": 69.7, "Ta": 24.24, "Y": 4.24}, "how_its_cells_were_made": "The learned potential PET-MAD-S 1.6 cooled 6 melts of about 99 atoms (starting temperature 4200 to 4500 K) at 93 to 99 K/ps, with its pressure corrected to DFT's, to 45% of their starting temperature, and then to 300 K in a few ps. VASP, in r²SCAN+rVV10 without spin, then relaxed each glass's atoms and volume at 0 K. Springs kept the hot anions from pairing. So fast a quench leaves more disorder than a real glass has, and the composition may really crystallise or unmix.", "cell": "Number 2 of 6. One cell's values scatter about the glass's.", "atoms_in_the_cell": {"Al": 2, "O": 69, "Ta": 24, "Y": 4}, "structure": {"method": "A learned potential's quench, last relaxed in r²SCAN+rVV10 by our DFT code.", "cubic_cell_side_angstrom": 10.761, "positions_angstrom": {"Al": [[3.0, 5.4, 9.02], [1.21, 10.73, 3.01]], "O": [[6.93, 9.31, 0.83], [10.4, 2.48, 8.9], [4.33, 3.6, 5.66], [3.15, 4.22, 7.61], [1.53, 8.48, 6.47], [2.67, 1.25, 10.49], [5.59, 10.62, 7.29], [3.82, 7.79, 2.62], [1.13, 9.56, 4.32], [4.95, 2.4, 8.36], [3.95, 2.5, 2.58], [1.95, 9.08, 10.26], [10.6, 0.29, 9.93], [5.67, 4.76, 3.96], [6.17, 6.05, 1.97], [1.56, 1.38, 1.77], [5.72, 5.86, 6.92], [9.76, 2.99, 1.04], [1.18, 7.13, 1.76], [0.74, 3.76, 6.67], [0.86, 0.77, 6.12], [8.26, 5.94, 4.24], [2.17, 6.32, 7.64], [9.35, 6.34, 7.12], [7.97, 2.93, 9.75], [0.02, 10.2, 1.69], [4.74, 10.68, 9.76], [9.88, 5.33, 9.86], [7.75, 10.74, 5.49], [9.36, 8.55, 10.67], [3.88, 5.74, 1.15], [9.34, 8.35, 4.95], [6.7, 3.22, 6.6], [4.79, 5.18, 9.27], [7.5, 10.55, 9.32], [2.69, 10.04, 7.83], [8.7, 8.36, 2.61], [6.76, 8.3, 8.64], [6.8, 8.52, 6.01], [0.04, 1.33, 3.63], [7.24, 5.64, 10.24], [2.07, 2.85, 4.58], [8.39, 0.8, 0.6], [2.55, 9.66, 1.82], [9.25, 2.57, 5.66], [3.59, 0.99, 6.11], [5.09, 0.06, 2.15], [10.62, 3.98, 3.81], [6.89, 3.76, 1.28], [8.24, 1.12, 7.55], [0.5, 6.49, 5.13], [4.11, 6.69, 5.05], [2.87, 5.1, 3.5], [9.09, 9.03, 7.41], [7.72, 2.94, 3.69], [3.99, 9.24, 5.19], [5.79, 1.58, 4.45], [4.6, 8.11, 0.05], [2.49, 6.81, 9.95], [4.7, 3.28, 0.25], [8.91, 5.36, 1.81], [1.65, 3.88, 1.6], [2.18, 4.0, 9.91], [7.96, 10.7, 3.0], [2.31, 1.74, 8.13], [2.93, 0.36, 3.88], [5.98, 8.77, 3.59], [0.22, 7.92, 8.44], [4.13, 8.0, 7.82]], "Ta": [[4.4, 5.97, 3.2], [3.01, 2.76, 0.9], [5.88, 9.19, 10.1], [7.49, 1.98, 5.5], [7.4, 4.82, 3.12], [2.08, 8.13, 8.4], [0.25, 2.9, 2.38], [2.27, 10.13, 5.74], [10.36, 7.65, 6.41], [5.09, 4.06, 7.38], [1.29, 10.71, 0.22], [4.2, 9.62, 3.19], [2.68, 7.7, 0.94], [7.49, 9.99, 7.42], [5.15, 7.59, 6.37], [0.32, 2.35, 5.34], [1.3, 3.15, 8.42], [8.83, 9.69, 1.2], [3.9, 2.12, 4.53], [7.73, 9.2, 4.16], [4.12, 0.7, 8.13], [8.7, 4.43, 0.11], [5.56, 5.03, 0.34], [8.82, 1.32, 9.44]], "Y": [[2.23, 5.18, 5.62], [6.69, 1.56, 2.1], [8.82, 7.17, 9.06], [10.16, 6.7, 3.24]]}}, "density": {"method": "The volume that VASP's r²SCAN+rVV10 gave after the learned potential's quench.", "known_error": "It was 4% from the measured density (root mean square) in 45 oxide glasses and dense films.", "g_per_cm3": 7.8}, "thermal_conductivity": {"method": "Calculated by the harmonic theory of Allen and Feldman, in r²SCAN+rVV10 without spin, by our plane-wave PAW DFT code. That relaxed the cell's atoms again at its volume, to 0.003 eV/Å, and found its force constants by perturbation theory, at 500 eV and Γ. They were interpolated to 4×4×4 wavevectors, with the long-ranged forces of the Born charges. A mode's diffusivity sums its couplings to the others by the heat flux, and we gave that sum's delta function a Gaussian's standard deviation of 1.2 meV, which is four spacings of the lower half of the modes. The modes have Bose–Einstein statistics, and the structure is frozen at every temperature. Anharmonicity, the long free paths of sound waves, any electrons' heat and a film's interfaces are left out.", "known_error": "It usually reads low, and it failed its check on films. For about 55 bulk oxide glasses at room temperature, it gave a median 0.8 of the measured value, and 0.65 to 1.1 for eight in ten. About a quarter of those were measured as diffusivities, which we multiplied by our own heat capacities. For 19 oxide and nitride films the median was 0.8 too, but that range was 0.5 to 1.6, and it predicted the changes between one laboratory's films no better than assuming none. In–Zn and In–Ga–Zn oxides read 0.45 to 0.75, and no oxide of Hf or Zr could be checked. Other temperatures are nearly unchecked, and the cold values can be much lower still, as Si₃N₄'s was at 100 K.", "at_300_k_w_per_m_k": 0.756, "along_x_y_and_z_at_300_k_w_per_m_k": [0.768, 0.686, 0.815], "by_temperature_w_per_m_k": {"100 K": 0.373, "150 K": 0.513, "200 K": 0.619, "250 K": 0.698, "300 K": 0.756, "400 K": 0.834, "500 K": 0.878, "600 K": 0.906}}, "dielectric_response": {"method": "Perturbation theory in r²SCAN+rVV10 by our DFT code, on a shifted 2×2×2 mesh, with the ions' part from the harmonic modes at Γ. One soft mode can dominate that part in a cell.", "known_error": "These weren't themselves checked against measurements. In 356 oxide cells both constants were a median 2% above those of a method in VASP, whose static constant erred by about 25% against measured oxides. That one was 1.6 to 1.8 times too high for five of nine films with much La or Zr, and only 0.4 to 0.6 of the four highest measured constants, those of Nb₂O₅, SrTa₂O₆, LaLuO₃ and a bismuth borate.", "electronic_dielectric_constant": 4.44, "static_dielectric_constant": 21.7, "mean_born_charges_e": {"Al": 3.06, "O": -2.4, "Ta": 5.95, "Y": 4.23}}, "run_times": ["r²SCAN+rVV10 relaxation, perturbation theory with a field and Allen–Feldman sums in our DFT code (99 atoms): 527 s on 16 vCPUs (AMD EPYC)."]}